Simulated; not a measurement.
{"formula": "Ba7H12At2", "space_group": "P-6", "property": "relaxed structure and formation energy", "method": {"name": "r²SCAN", "program": "our DFT code", "known_error": "On compounds other than oxides and halides in our tests, it missed measured formation enthalpies by 0.06 eV per atom and volumes by 1.6% on average."}, "notes": ["A learned potential took the relaxation's first steps, and DFT finished it. No distortion of lower symmetry was looked for, except any that an order of spins or orbitals brings, so the crystal may be unstable against one.", "The values with spin–orbit coupling rest on a further run, with no atom moved. All the others leave it out. In our tests on six compounds, our DFT code and VASP differed by 0.01 eV per atom on average in the coupling's effect on the formation energy.", "The hull is built from a list of measured and predicted phases of these elements, in the same method. Most of those were relaxed by a learned potential and then loosely by DFT, which in a few left the potential's cell as it was.", "The formation energy leaves out zero-point energy, which matters with so much hydrogen.", "A label such as Ba1 counts that element's sites, in the structure's order.", "The formation energy is relative to bcc Ba, H₂ molecules and solid At₂ (a calculated form, as the solid has never been made).", "Our list of phases has no other structure of this formula, so none was compared.", "Nearly all the compounds of At from which the hull is built are copies of like elements' compounds, so a missing competing phase is likelier than usual.", "Spin–orbit coupling, left out unless a result names it, is strong in At. In our r²SCAN tests it raised four astatides' formation energies by 0.2 eV per At atom, lowered KAtF₄'s by as much, and narrowed the astatides' gaps by up to 0.9 eV.", "Astatine has no stable isotope, so this crystal is radioactive.", "The gap in r²SCAN is typically 20 to 30% too narrow, by our tests.", "With spin–orbit coupling a gap in r²SCAN is usually too narrow, so it needn't be nearer the real one than the gap without."], "values": {"formation_energy_eV_per_atom": -0.825, "energy_above_hull_meV_per_atom": 11, "band_gap_eV": 3.42, "gap_is_direct": false, "least_direct_gap_eV": 3.59, "density_g_per_cm3": 5.09, "volume_Å3_per_atom": 21.65, "magnetic_order": "none", "formation_energy_with_spin_orbit_eV_per_atom": -0.804, "band_gap_with_spin_orbit_eV": 3.13, "least_direct_gap_with_spin_orbit_eV": 3.33, "dimensions_of_bonding": 3, "is_polar": false, "nearest_neighbours_Å": {"Ba–H": 2.56, "H–At": 3.56}, "neighbours": {"Ba1": "9 H (3 at 2.56 and 6 at 2.97 Å)", "Ba2": "7 H at 2.59 to 3.07 Å and 2 At at 3.59 Å (At–Ba–At 77°) [1 more At at 4.23 Å]", "Ba3": "7 H at 2.69 to 2.90 Å and 2 At at 3.64 Å (At–Ba–At 75°) [1 more At at 4.42 Å]", "H1": "4 Ba (1 at 2.56, 1 at 2.59 and 2 at 2.69 Å)", "H2": "4 Ba (3 at 2.77 and 1 at 2.82 Å)", "H3": "4 Ba (2 at 2.66, 1 at 2.77 and 1 at 2.90 Å)", "H4": "5 Ba (1 at 2.80, 2 at 2.97 and 2 at 3.07 Å)", "At1 and At2": "6 H at 3.56 Å and 6 Ba at 3.59 to 3.64 Å"}, "shortest_distances_of_other_pairs_Å": {"Ba–Ba": 3.95}, "lowest_mixture_of_other_formulas": [{"formula": "Ba2H3At", "space_group": "P-3m1", "share_of_atoms": 0.571, "formation_energy_eV_per_atom": -0.985, "structure_is_by_analogy": true}, {"formula": "BaH2", "space_group": "Pnma", "share_of_atoms": 0.429, "formation_energy_eV_per_atom": -0.637, "structure_is_from": "the Materials Project"}], "energy_above_that_mixture_meV_per_atom": 11}, "structure": {"cell": {"a": 10.856, "c": 4.454}, "sites": [["Ba", "1a", 0, 0, 0], ["Ba", "3j", 0.3987, 0.0847, 0], ["Ba", "3k", 0.095, 0.7142, 0.5], ["H", "3j", 0.1299, 0.2718, 0], ["H", "3j", 0.4228, 0.3559, 0], ["H", "3k", 0.0546, 0.4415, 0.5], ["H", "3k", 0.208, 0.0929, 0.5], ["At", "1c", "1/3", "2/3", 0], ["At", "1f", "2/3", "1/3", 0.5]], "relaxed_in": "r²SCAN", "before_relaxation": {"source": "a guess, made by putting other elements into another crystal's structure, with its cell estimated from like compounds, by learned potentials and a fit to DFT's volumes", "space_group": "P-6", "cell": {"a": 10.896, "c": 4.409}, "sites": [["Ba", "1a", 0, 0, 0], ["Ba", "3j", 0.3981, 0.0867, 0], ["Ba", "3k", 0.0962, 0.713, 0.5], ["H", "3j", 0.1284, 0.2714, 0], ["H", "3j", 0.4249, 0.3575, 0], ["H", "3k", 0.055, 0.4402, 0.5], ["H", "3k", 0.2052, 0.0955, 0.5], ["At", "1c", "1/3", "2/3", 0], ["At", "1f", "2/3", "1/3", 0.5]]}}, "notes_on_the_results": {"notes": ["Through its 9 H, Ba1 shares faces with 5 Ba, edges with 6 Ba, and corners with 6 Ba. Through its 7 H, Ba2 shares a face with 1 Ba, edges with 8 Ba and 3 At, and corners with 4 Ba and 2 At. Through its 7 H, Ba3 shares edges with 10 Ba and 3 At, and corners with 2 Ba and 2 At. Through its 6 H, each At shares faces with 2 At, edges with 9 Ba, and corners with 6 Ba.", "The relaxed crystal is itself among the listed phases, one built by analogy with a form of Ba₇H₁₂I₂.", "No moments survive from a start with parallel spins.", "The band gap is indirect, from Γ to a point near k = (0.31, 0.31, 0.33). The least direct gap lies at a point near k = (0.25, 0, 0). Here k is in the reciprocal axes of the conventional cell."]}, "run_times": {"relaxation_and_ground_state": ["The learned potential PET-MAD, first guess at the structure, which DFT may not use (21 atoms): 12 s on 4 vCPUs (AMD EPYC).", "Our DFT code, r²SCAN single point, 2 runs (21 atoms): 29 s (20 k-points) and 2.4 min (45 k-points, spin-polarised) on 4 vCPUs (Intel Xeon).", "Our DFT code, r²SCAN single point (21 atoms, 144 k-points): 7 s on 16 vCPUs (AMD EPYC).", "Our DFT code, r²SCAN relaxation (21 atoms, 45 k-points, 7 steps): 26 s on 16 vCPUs (AMD EPYC).", "Our DFT code, r²SCAN single point with band energies, 3 runs (21 atoms, 45 k-points): from 21 s (bands at 21 k-points) to 35 s (bands at 41 k-points) on 16 vCPUs (Intel Xeon), summing to 85 s.", "Our DFT code, r²SCAN+SOC single point with band energies, 2 runs (21 atoms, 20 k-points): 46 s (bands at 12 k-points) and 12 min (with a search for the band edges over many further k-points) on 16 vCPUs.", "Together these used 4.1 vCPU-hours."]}}